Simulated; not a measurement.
{"fragment": "SiN(CH3)2", "formula": "SiC2H6N", "face": "NiSi(010)", "about": "Part of a network of reactions for the thermal atomic layer deposition of NiSi on itself. The slab was cut from the crystal at rev-vdW-DF2's lattice (a = 5.156, b = 3.364, c = 5.600 Å), and is 6.7 Å thick, with its lowest 40% of atoms held and Ni and Si outermost. In rev-vdW-DF2 its surface energy is 16% above that of the lowest face that was tried, (111), at chemical potentials midway between those of the film's equilibria with its two neighbouring solids. In rev-vdW-DF2's tests of this slab with Cl, CO and an adatom, a finer k-mesh than the energies' moved an energy of adsorption by up to 0.01 eV (0.9%), a wider cell (where the site was the same) by 0.05 eV (3.9%), and more held layers by 0.03 eV (2.3%), where the percentages are of those energies' mean size. Large adsorbates in the wide cell also shift the top atoms sideways, by up to 0.5 Å, which those tests don't cover. ", "method": "Plane-wave PAW DFT. rev-vdW-DF2 made the structures and vibrations, from starts that learned potentials proposed, and r²SCAN+rVV10, optB88-vdW and RPBE are single points on those structures. optB88-vdW is close kin to rev-vdW-DF2, so their agreement shows little, and RPBE has no dispersion, so it binds large fragments too weakly. A star marks what is adsorbed. Each fragment is alone in its cell on a clean face, where a film that grows is crowded and rough. Energies are electronic, with no zero-point energy unless they say so. The slab is Ni40Si40, with its lowest 32 atoms held, in a cell of 1.16 nm² by 25 Å, with a dipole correction. Its k-mesh is 2×2 shifted for structures and 3×3 shifted for energies, which are extrapolated from a Gaussian smearing of 0.2 eV. Each energy had a search for lower electronic states. rev-vdW-DF2's also tested for a magnet, and the other methods have spin only where it found one. Free molecules and solids were relaxed in rev-vdW-DF2 too, in cells and meshes of their own, and each method has one cutoff for them and the slab. Atoms count as bonded within 1.22 times the sum of their covalent radii plus 0.1 Å, and hollows of different stacking aren't told apart. Wavenumbers are with the slab held still, so by the reduced mass the stretch of a bond to one of its atoms is too low, by up to about half where that atom is much the lighter.", "search": "The learned potential PET-MAD relaxed 112 starts, which were made by docking it at random sites. It then tried 64 changes to the lowest. Another learned potential relaxed 144 more starts. DFT relaxed 5 of the proposed structures.", "known_errors": ["Against 9 binding energies of H, O and small molecules on Ru, Rh and Ir, derived from measurements, the mean absolute error was 0.33 eV (29% of the mean size) in rev-vdW-DF2, 0.49 (43%) in r²SCAN+rVV10, 0.33 (29%) in optB88-vdW and 0.29 (25%) in RPBE. In rev-vdW-DF2, all of them were too strong. RPBE's error is mostly that of NH₃ and two alkanes, which it binds too weakly or not at all. In rev-vdW-DF2, 7 differences between them of over 0.2 eV (0.61 on average) were 25% off, and 100% had the right sign. So rev-vdW-DF2 missed our pass mark (0.2 eV and 25%, with differences under 50% off and 85% right in sign). Trends between faces are barely tested. No measured case had a halogen, a precursor or a large ligand, or was on Mo or a compound.", "A random 75 early fragments were searched again, about three times as hard and from another seed. In rev-vdW-DF2 that found a state over 0.1 eV lower (3% of a mean formation energy) in 6 of them, by at most 0.8 eV. The larger ones among them had had about 50 to 65 starts on PET-MAD, where later ones have 112."], "formation_energy_eV": {"reaction": "2 CH4(g) + NH3(g) + SiH4(g) → SiN(CH3)2* + 4.5 H2(g)", "rev-vdW-DF2": 0.1, "r²SCAN+rVV10": 0.2, "optB88-vdW": 0.18, "RPBE": 1.6, "range": "1.50 eV, 288% of their mean size (0.10 eV without RPBE)", "signs": "agree"}, "in_rev-vdW-DF2": {"bonded": "N to 1 Si; Si to 1 Ni and 2 Si", "bonds_to_the_slab_Å": {"N5–Si(s)": [1.92], "Si10–Ni(s)": [2.26], "Si10–Si(s)": [2.36, 2.57]}, "own_bonds_Å": {"C1–N5": 1.48, "N5–C6": 1.49, "N5–Si10": 1.99}, "bader_charge_e": -0.2, "bader_charges_e": {"C1": 0.29, "N5": -1.49, "C6": 0.28, "Si10": 0.59}, "work_function_eV": {"clean": 5.01, "with_it": 4.23}, "d_band_centre_of_the_bonded_atoms_when_clean_eV": -1.77, "largest_move_of_a_slab_atom_Å": 0.19, "poses_and_their_eV_above_it_on_the_structures_mesh": [["N to 1 Si; Si to 1 Ni and 2 Si", 0.0], ["Si to 2 Ni and 2 Si", 0.13], ["N to 1 Si; Si to 1 Ni and 2 Si", 0.25]], "structure_Å": "C1 0.00 0.00 2.40; H2 0.78 0.26 1.66; H3 0.07 -1.07 2.64; H4 0.19 0.59 3.31; N5 -1.34 0.34 1.87; C6 -2.36 -0.09 2.87; H7 -2.33 -1.18 2.99; H8 -2.16 0.40 3.83; H9 -3.36 0.20 2.52; Si10 -1.64 2.22 1.32; Si(s) -1.92 -0.02 0.09; Si(s) 0.31 2.72 0.10; Ni(s) -3.39 1.80 -0.05"}, "run_times": ["a search for a fragment's poses with the learned potential PET-MAD (90 atoms): 594 s on 16 vCPUs (AMD EPYC).", "relaxations with a learned potential, and not DFT (90 atoms): 25 s on one shared H100.", "rev-vdW-DF2 relaxation of a slab, 6 runs (80 to 90 atoms): 40 to 932 s each on 16 vCPUs (AMD EPYC, Intel Xeon).", "rev-vdW-DF2 single point on a slab, with a search for lower electronic states, 3 runs (80 to 90 atoms): 38 to 545 s each on 16 vCPUs (AMD EPYC, Intel Xeon).", "r²SCAN+rVV10 single point on a slab, with a search for lower electronic states, 2 runs (80 to 90 atoms): 166 to 477 s each on 16 vCPUs (AMD EPYC, Intel Xeon).", "optB88-vdW single point on a slab, with a search for lower electronic states, 2 runs (80 to 90 atoms): 35 to 69 s each on 16 vCPUs (AMD EPYC, Intel Xeon).", "RPBE single point on a slab, with a search for lower electronic states, 2 runs (80 to 90 atoms): 28 to 51 s each on 16 vCPUs (AMD EPYC, Intel Xeon).", "rev-vdW-DF2 force constants of an adsorbate by finite differences in the DFT code, 2 runs (90 atoms): 916 to 1,912 s each on 16 vCPUs (Intel Xeon)."]}